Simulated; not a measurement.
{"formula": "Na2Mn2GeS6", "space_group": "C2/m", "property": "effective masses", "method": {"name": "r²SCAN without spin–orbit coupling or phonons, as the bare bands' conductivity masses, averaged over each edge's carriers at 300 K", "program": "The DFT code and BoltzTraP2 26.3.1"}, "notes": ["A carrier's mass is the harmonic mean over directions.", "The distance to the next band is the least at one k-point, among the states within 0.1 eV of the edge.", "The moments are held in their order, which a real crystal may have lost at 300 K. Another order, even of nearly the same energy, can halve or double a heavy mass.", "The remaining notes are on the crystal's structure and ground state.", "r²SCAN can choose the wrong magnetic order, or give one to a crystal that really has none."], "caution": "Some of these results are doubtful; see the notes after them.", "structure": {"cell": {"a": 6.451, "b": 10.248, "c": 7.087, "beta": 109.07}, "sites": [["Na", "4g", 0, 0.1739, 0], ["Mn", "4h", 0, 0.3342, 0.5], ["Ge", "2c", 0, 0, 0.5], ["S", "4i", 0.2676, 0, 0.3084], ["S", "8j", 0.208, 0.1677, 0.7033]], "relaxed_in": "r²SCAN", "starting_structure": "a calculated one from the Alexandria database"}, "values": {"electron_mass_mₑ": 3.2, "electron_masses_by_direction_mₑ": {"along b": 1.7, "at 5° from a": 3.2, "at 5° from the normal to the ab plane": 19}, "electron_density_of_states_mass_mₑ": 7.8, "effective_density_of_conduction_states_at_300_K_per_cm3": 5.5e+20, "distance_to_the_next_conduction_band_of_its_spin_eV": 0.01, "hole_mass_mₑ": 3.9, "hole_masses_by_direction_mₑ": {"at 4° from a": 1.9, "along b": 5.5, "at 4° from the normal to the ab plane": 13}, "hole_density_of_states_mass_mₑ": 10, "effective_density_of_valence_states_at_300_K_per_cm3": 8e+20, "distance_to_the_next_valence_band_of_its_spin_eV": 0.0}, "ground_state": {"method": "r²SCAN", "program": "dft", "energy_above_hull_meV_per_atom": 57, "magnetic_order": "antiferromagnetic"}, "notes_on_the_results": {"notes": ["The gap of these bands, 1.00 eV, is well under HSE06's, 1.82, but HSE06 can overstate the gaps of such compounds, so either may be the nearer.", "The magnetic cell is twice as large as the crystal's primitive cell. That folds the bands, so the next band can be the same one, brought from another wavevector.", "The remaining notes are on the crystal's structure and ground state.", "Without a U, the gap in r²SCAN of a compound with moments on an open d shell can be several times too narrow."], "on_the_method": {"known_error": "We have no test on magnets or on bands as narrow as its electrons' and holes', whose masses depend strongly on the functional, and whose real carriers often hop as small polarons."}}, "run_times": {"this_property": ["r²SCAN single point with band energies, 6 runs (22 atoms, 96 k-points, spin-polarised): from 24 s (bands at 2 k-points) to 2.5 min (bands at 320 k-points) on 16 vCPUs (Intel Xeon), summing to 9.5 min.", "BoltzTraP2, band interpolation and Boltzmann transport (22 atoms, 16 bands, 539 irreducible k-points): 7 s on 4 vCPUs (Intel Xeon).", "Together these used 2.5 vCPU-hours."]}}